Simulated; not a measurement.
{"formula": "Fe2SiO4", "space_group": "Pnma", "property": "relaxed structure and ground state", "method": {"name": "r²SCAN+rVV10", "program": "dft", "in_general": "The crystal is relaxed with density functional theory in a plane-wave PAW code, using r²SCAN+rVV10, with spin. That is r²SCAN, a meta-GGA functional, with the nonlocal rVV10 term for dispersion forces. DFT starts from a learned potential's guess (PET-MAD or PET-OMat) where that lies near the starting structure, and from the starting structure too where the guess goes far. A few collinear magnetic orders are tried wherever a moment survives, and the relaxation keeps the starting symmetry unless such an order lowers it. All this is at 0 K, for perfectly ordered crystals, without zero-point energy, spin–orbit coupling or a Hubbard U."}, "structure": {"cell": {"a": 10.335, "b": 6.041, "c": 4.813}, "sites": [["Fe", "4a", 0, 0, 0], ["Fe", "4c", 0.2205, 0.25, 0.4848], ["Si", "4c", 0.402, 0.25, 0.9325], ["O", "4c", 0.0477, 0.25, 0.7082], ["O", "4c", 0.4098, 0.25, 0.2702], ["O", "8d", 0.1676, 0.5344, 0.2916]], "relaxed_in": "r²SCAN+rVV10", "starting_structure": "a measured one from the Crystallography Open Database", "before_relaxation": {"space_group": "Pnma", "cell": {"a": 10.471, "b": 6.086, "c": 4.818}, "sites": [["Fe", "4a", 0, 0, 0], ["Fe", "4c", 0.22, 0.25, 0.4853], ["Si", "4c", 0.4025, 0.25, 0.9292], ["O", "4c", 0.0471, 0.25, 0.7076], ["O", "4c", 0.4072, 0.25, 0.2687], ["O", "8d", 0.1637, 0.5383, 0.2884]]}}, "values": {"volume_Å3_per_atom": 10.73, "density_g_per_cm3": 4.5, "formation_energy_eV_per_atom": -2.045, "cohesive_energy_eV_per_atom": 5.77, "band_gap_eV": 0.39, "least_direct_gap_eV": 0.44, "magnetic_order": "antiferromagnetic", "net_spin_moment_μB_per_formula_unit": 0.0, "largest_atomic_spin_moment_μB": 3.41}, "measured": ["Measured at 293 K: a = 10.471 Å, b = 6.086 Å and c = 4.818 Å (Smyth, American Mineralogist 60, 1092, 1975; COD 9000469). The relaxed volume is 2.1% smaller. In the measured cell, the relaxed fractional coordinates put every atom within 0.05 Å of its measured place."], "notes_on_the_results": {"notes": ["Relaxed Fe₂SiO₄: space group Pnma, 28 atoms in the primitive cell, 10.73 Å³ per atom, 4.50 g/cm³", "Neighbours: Fe1 has 6 O (2 at 2.09, 2 at 2.12 and 2 at 2.24 Å) [FeO₆ octahedron, angles 72 to 108°]. Fe2 has 6 O at 2.03 to 2.28 Å [FeO₆ octahedron, uneven bonds, angles 70 to 116°]. Si has 4 O (1 at 1.63, 2 at 1.64 and 1 at 1.65 Å) [SiO₄ tetrahedron, angles 103 to 116°]. O1 has 1 Si at 1.65 Å and 3 Fe (1 at 2.08 and 2 at 2.12 Å). O2 has 1 Si at 1.63 Å and 3 Fe (2 at 2.09 and 1 at 2.21 Å). O3 has 1 Si at 1.64 Å and 3 Fe (1 at 2.03, 1 at 2.24 and 1 at 2.28 Å). The shortest Fe–Si distance is 2.76 Å, Fe–Fe 3.02 Å and Si–Si 3.69 Å.", "Formation energy: −2.045 eV per atom, from ferromagnetic bcc Fe (space group Im-3m), Si (space group Fd-3m) and O₂ molecules.", "Magnetism: antiferromagnetic, with no net moment. Spins are parallel out to 3.26 Å, and opposed in all of the Fe1–Fe2 pairs at 3.59 Å and in all at 3.69 Å. The spins form alternating (001) layers, 2.4 Å apart. The moments within atomic spheres, whose radii are about 0.4 of each atom's shortest bond and so grow with it, are Fe1 ±3.41, Fe2 ±3.38, O1 ±0.04, O2 ±0.11 μB.", "This is the lowest state found from 38 collinear starts. On the structure relaxed from parallel spins, rougher runs with fewer k-points give the states these energies in meV per Fe, by the share of pairs that are opposed: this order (none of Fe1–Fe1 at 3.03 Å, all of Fe1–Fe2 at 3.60 Å, none of Fe1–Fe1 at 5.68 Å and all at 5.72 Å), −25; half of Fe1–Fe1 at 3.03 Å, 3/4 of Fe1–Fe2 at 3.60 Å, half of Fe1–Fe1 at 5.68 Å and half at 5.72 Å, −20; all of Fe1–Fe1 at 3.03 Å, half of Fe1–Fe2 at 3.60 Å, all of Fe1–Fe1 at 5.68 Å and none at 5.72 Å, −18.1; parallel, 0. With each relaxed and with the full k-points, this state lies 25 meV per Fe below parallel spins. The list leaves out further states, from −17.3 up.", "Band gap (r²SCAN+rVV10): 0.39 eV, indirect, from the zone-boundary point k = (0, 0, 0.5) to the zone-boundary point k = (0.5, 0, 0). The least direct gap is 0.44 eV, at Γ. Here k is in the reciprocal axes of the conventional cell."]}, "run_times": {"this_calculation": ["The learned potential PET-OMat, first guess at the structure, which DFT may not use (28 atoms): 15 s on 4 vCPUs (AMD EPYC).", "r²SCAN+rVV10 single point, 43 runs (spin-polarised): from 14 s (28 atoms, 40 k-points, light settings) to 11 min (28 atoms, 120 k-points) on 16 vCPUs, summing to 36 min.", "r²SCAN+rVV10 single point (28 atoms, 40 k-points, light settings): 16 s on 4 vCPUs (AMD EPYC).", "r²SCAN+rVV10 relaxation, 4 runs (28 atoms, spin-polarised): from 94 s to 5.0 min (both of those: 72 k-points, 7 steps) on 16 vCPUs, summing to 12 min.", "r²SCAN+rVV10 relaxation (28 atoms, 72 k-points, spin-polarised, 12 steps): 30 min on 32 vCPUs (AMD EPYC).", "r²SCAN+rVV10 relaxation, with its SCF unconverged (28 atoms, 72 k-points, spin-polarised): 7.4 min on 16 vCPUs (Intel Xeon).", "r²SCAN+rVV10 single point with band energies, 3 runs (28 atoms, 120 k-points, spin-polarised): from 72 s to 13 min (both of those: bands at 149 k-points) on 16 vCPUs, summing to 15 min.", "Together these used 35 vCPU-hours."]}}